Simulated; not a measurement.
{"formula": "Cs2SiS3", "space_group": "C2/m", "property": "lattice thermal conductivity", "of": {"temperature_K": 600}, "method": {"name": "the phonons' Boltzmann equation with three-phonon, four-phonon and isotope scattering, and wave-like tunnelling between branches, on forces from r²SCAN+rVV10", "program": "The DFT code, phono3py 4.13 and FourPhonon 1.3, with our own scripts for the force constants", "known_error": "In our tests near 300 K, some in PBEsol, crystals that were too anharmonic for this method or had imaginary modes came out at 0.3 to 4 times the measured value."}, "notes": ["The crystal is taken as perfectly ordered, and any mixing of its elements on one kind of site, as in a solid solution, would usually lower the conductivity, and greatly if their masses differ widely.", "An element's sites are numbered in the order in which the structure lists them.", "Wavevectors q are in the reciprocal axes of the conventional cell.", "The remaining notes are on the crystal's structure and ground state.", "The gap in r²SCAN+rVV10 is typically 20 to 30% too narrow, by our tests."], "caution": "Some of these results are doubtful; see the notes after them.", "values": {"conductivity_W_per_m_K": null}, "structure": {"cell": {"a": 13.57, "b": 7.123, "c": 9.83, "beta": 124.89}, "sites": [["Cs", "4i", 0.0782, 0, 0.3569], ["Cs", "4i", 0.2979, 0, 0.1865], ["Si", "4i", 0.3881, 0, 0.8252], ["S", "4g", 0, 0.2734, 0], ["S", "4i", 0.2186, 0, 0.7796], ["S", "4i", 0.392, 0, 0.6174]], "relaxed_in": "r²SCAN+rVV10", "starting_structure": "a calculated one from the Materials Project"}, "ground_state": {"method": "r²SCAN+rVV10", "program": "dft", "energy_above_hull_meV_per_atom": 0, "magnetic_order": "none"}, "notes_on_the_results": {"notes": ["The conductivity isn't settled, since at 600 K the calculated widths of its phonons are on average 16.1% of their frequencies, counting none as over 100%, and we trust this perturbation theory only up to 8%. Without four-phonon scattering, whose calculated rates are unsure once they are so high, the mean width would be 8.7%. The fitted force constants give no imaginary phonon.", "The solution itself came to 0.40 W/(m K), as a mean over directions. That and the figures below may be far off, and count as no values. In our tests, crystals that were too anharmonic mostly came out at 0.4 to 0.9 times their measured conductivities, but CuI at 4 times. The force constants were fitted to the forces in 118 randomly displaced supercells, with Born charges found by perturbation theory with r²SCAN.", "By direction, the solution came to 0.37 W/(m K) along a, 0.43 along b and 0.34 along c, and its principal values are 0.33, 0.43 and 0.43. The lowest lies 17° from c.", "The heat capacity is 1.24 MJ/(m³ K). In displacements as large as classical thermal motion's, the cubic forces are 28% of the harmonic ones. The strongest bonds set that figure, which says little of a loosely held atom. Over all the modes, most of which carry little heat, the phonons' widths are on average 16.1% of their frequencies, and would be 8.7% without four-phonon scattering. Four-phonon collisions make 39% of the scattering of those that carry the heat.", "Half of the heat is carried by phonons below 27 cm⁻¹, and nine tenths below 98, in a spectrum that reaches 618 and whose widest gap runs from 391 to 485. Half is carried by free paths of over 3.5 nm, in modes that hold 1.3% of the heat capacity. Half is carried by phonons that are faster than 1.6 km/s, and half by those that live longer than 1.8 ps. These medians follow whichever modes still carry the heat, so more scattering can raise them.", "By frequency, in steps of 100 cm⁻¹ from zero, the shares of the heat are 90, 1, 0, 0, 1 and 6%, with 1% above 600. By branch, counted from the lowest at each wavevector, the first 6 carry 24, 27, 15, 6, 4 and 2%, and the other 30 together 22%.", "These are the 8 modes with the largest shares of the heat on this mesh of 770 wavevectors, each with its number of equivalent wavevectors, its frequency, speed and lifetime, and their joint share: branch 3 at q = (0, 1/11, 0), ×2, 15 cm⁻¹, 3.5 km/s, 11 ps, 2.6%; branch 2 at q = (1/5, 1/11, 0), ×4, 15 cm⁻¹, 2.6 km/s, 6.8 ps, 2.0%; branch 1 at q = (1/5, 0, −1/7), ×2, 6 cm⁻¹, 1.1 km/s, 63 ps, 1.9%; branch 2 at q = (2/5, 1/11, −1/7), ×4, 17 cm⁻¹, 2.6 km/s, 6.5 ps, 1.6%; branch 1 at q = (1/5, 1/11, 0), ×4, 11 cm⁻¹, 1.7 km/s, 11 ps, 1.4%; branch 2 at q = (1/5, 0, 0), ×2, 10 cm⁻¹, 2.0 km/s, 13 ps, 1.4%; branch 2 at q = (0, 1/11, 1/7), ×4, 15 cm⁻¹, 2.4 km/s, 5.8 ps, 1.4%; branch 3 at q = (1/5, 0, −1/7), ×2, 16 cm⁻¹, 2.8 km/s, 6.0 ps, 1.2%. The modes nearest Γ also stand for the longer waves that the mesh misses, so their shares, and those of the lowest frequencies, depend on the mesh. The four-phonon rates are sampled at random, so the lifetime and share of a mode that is scattered mostly that way can be far off.", "It would be 53% higher without four-phonon scattering, the same with one isotope of each element, and the same by relaxation times, which treat every collision as resisting the flow. Tunnelling between modes gives 48% of it, or 0.19 W/(m K), which is left out of the shares of the heat above. Our own correction for the longest sound waves, which phono3py's mesh samples poorly, gives 5% of the conductivity. In grains of 100 nm, whose walls scatter every phonon, it is 0.38 W/(m K), or 95% as much. That includes 0.19 W/(m K) of tunnelling, which was calculated again with the walls' scattering added to the modes' widths. Of the heat in those grains, tunnelling aside, half is carried below 29 cm⁻¹ and nine tenths below 106, and the lowest three branches carry 64%. With tunnelling, the conductivity within such a grain is 0.36 W/(m K) along a, 0.40 along b and 0.32 along c. Tunnelling isn't calculated again for the mean values without four-phonon scattering and with one isotope of each element, but is held at 0.19 W/(m K).", "By the fitted force constants, the lowest optical mode at Γ is 28 cm⁻¹, moving the atoms mostly along b, with 67% of its kinetic energy on Cs (67% on Cs2) and 32% on S (22% on S2); and the lowest mode of the waves that double the cell, at q = (1, 0, 1/2), is 20 cm⁻¹, moving the atoms mostly along b, with 64% of its kinetic energy on Cs (49% on Cs1 and 15% on Cs2) and 27% on S (11% on S3). Under 40 cm⁻¹ the fit can be off by tens of cm⁻¹, and can hide a weak instability. A mode can be low because its atoms are heavy, so these shares needn't show which atom is held most loosely.", "At 600 K its phonons are strongly damped. Heat then also shifts their frequencies, which is left out, and can change the value by a third or more.", "A separate calculation of its harmonic spectrum, by frozen waves, found no imaginary mode at its own wavevectors."]}, "run_times": {"this_property": ["Drawing of randomly displaced supercells: 1 s on 4 vCPUs (AMD EPYC).", "r²SCAN+rVV10 single point, 122 runs: from 6 s (36 atoms, 6 k-points) to 21 s (60 atoms, 9 k-points) on 16 vCPUs (AMD EPYC), summing to 24 min.", "r²SCAN DFPT permittivity and Born charges with their ground state (12 atoms, 30 k-points, further k-points of its own for the field's response): 24 s on 4 vCPUs (AMD EPYC 9R45).", "phono3py and FourPhonon, phonon Boltzmann transport with three-phonon scattering and randomly sampled four-phonon processes, after a fit of force constants to given forces (12 atoms, 770 three-phonon q-points): 6.2 min on 16 vCPUs (Intel Xeon).", "Together these used 8.0 vCPU-hours."]}}